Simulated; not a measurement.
{"formula": "Ca2Pd2Sn3", "space_group": "C2/m", "property": "Mössbauer parameters", "of": {"nucleus": "119Sn"}, "method": {"name": "r²SCAN", "program": "dft", "known_error": "In our tests its isomer shifts missed 27 measured ones by 0.12 mm/s on average, and its splittings were typically a quarter off, and too large for tin(II)."}, "notes": ["The parameters are for atoms at rest. Velocities are for the γ ray of 23.87 keV. The splitting has the sign of eQVzz, for the excited level's tabulated quadrupole moment Q of −132 mb (Stone, IAEA, INDC(NDS)-0833, 2021). A site's number counts its element's sites in the structure's order.", "The isomer shift is against CaSnO₃ or SnO₂, from the density at the nucleus by a straight line that is fitted to the measured shifts of 27 sites. How well it ranks similar crystals hasn't been tested.", "Spin–orbit coupling is left out, which can move the gradients at and beside Sn. In our tests it moved some heavy elements' by next to nothing, and Bi's in Bi₂Se₃ by over half."], "values": {"sites": {"Sn1": {"isomer_shift_mm_per_s": 1.67, "quadrupole_splitting_mm_per_s": -1.4, "Vzz_1e21_V_per_m2": 16.9, "asymmetry": 0.13, "Vzz_axis": "towards a neighbouring Sn"}, "Sn2": {"isomer_shift_mm_per_s": 2.04, "quadrupole_splitting_mm_per_s": -1.07, "Vzz_1e21_V_per_m2": 12.9, "asymmetry": 0.0, "Vzz_axis": "at 61° to its shortest bond (to Pd)"}}, "mean_isomer_shift_mm_per_s": 1.92}, "structure": {"cell": {"a": 10.981, "b": 4.397, "c": 7.445, "beta": 115.55}, "sites": [["Ca", "4i", 0.3518, 0, 0.2106], ["Pd", "4i", 0.3678, 0, 0.7791], ["Sn", "2a", 0, 0, 0], ["Sn", "4i", 0.1249, 0, 0.4541]], "relaxed_in": "r²SCAN", "starting_structure": "a calculated one from the Alexandria database"}, "ground_state": {"method": "r²SCAN", "program": "dft", "energy_above_hull_meV_per_atom": 71, "magnetic_order": "none"}, "notes_on_the_results": {"notes": ["By Löwdin's projections, Sn1's valence shell holds 1.36 s and 3.09 p electrons, of which the p orbital along the axis of Vzz holds 0.81 electrons, and the two across it 1.14 each on average; Sn2's valence shell holds 1.45 s and 2.83 p electrons, of which the p orbital along the axis of Vzz holds 0.81 electrons, and the two across it 1.01 each on average. These counts move charge from anions to cations, so they compare only between sites with like neighbours, and to about 0.03 electron. In our tests such counts followed large changes of a gradient, but not always those of about 10%. In a few test crystals an s electron was worth about +3.6 mm/s of shift, and a p electron −0.4."]}, "run_times": {"this_property": ["r²SCAN single point with electric field gradients, 2 runs (7 atoms): 17 s (1,323 k-points) and 29 s (2,673 k-points) on 16 vCPUs (AMD EPYC).", "r²SCAN single point (7 atoms, 525 k-points): 37 s on 4 vCPUs (AMD EPYC).", "Together these used 15 vCPU-minutes."]}}